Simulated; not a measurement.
{"formula": "SrYAg2", "space_group": "P4/mmm", "property": "optical response and colour of a metal", "method": {"name": "r²SCAN", "program": "dft", "known_error": "In our tests on 21 metals, its reflectance near 633 nm missed the measured one by 4 percentage points in the median, but by 19 to 28 in copper, TiN and AuAl₂, and in an earlier test by 38 in VN."}, "notes": ["The spectrum is that of independent particles, without local fields or spin–orbit coupling. The free electrons' damping isn't calculated, but taken as 0.1 eV. The transitions between bands are smeared by 0.1 eV, and their lifetimes, which would smooth peaks and dips, are left out.", "A reflectance is a flat surface's at normal incidence, and the colour is that of its mirror reflection in daylight. They and ε are means over polarisations. The film is free-standing and has that mean ε, and the sunlight is AM1.5G. The sphere is far smaller than the wavelength, and a value for a range is a mean over photon energy. The dip is the lowest clear local minimum from 390 to 750 nm, and its place is only rough.", "r²SCAN puts the filled d bands of Ag too high, so any transitions from them begin too low, in a true metal by some tenths of an eV.", "The lowest plasmon is taken as the first energy at which ε₁ rises through zero with an ε₂ under 2, or under 5 if that zero is sharp. The strongest peak of energy loss can lie far higher. Over 8 eV ε₁ often grazes zero, so the plasmon can be many eV wide, and another zero could have counted. Its energy hasn't been tested against measurement."], "structure": {"cell": {"a": 3.745, "c": 7.589}, "sites": [["Sr", "1a", 0, 0, 0], ["Y", "1b", 0, 0, 0.5], ["Ag", "2h", 0.5, 0.5, 0.2916]], "relaxed_in": "r²SCAN", "starting_structure": "a calculated one from the Alexandria database"}, "values": {"unscreened_plasma_energy_of_free_electrons_eV": 4.77, "least_unscreened_plasma_energy_over_polarisations_eV": 4.33, "polarisation_of_plasmon_and_onset": "across c", "lowest_plasmon_eV": 10.83, "interband_onset_eV": null, "reflectance_percent": {"450 nm": 40, "550 nm": 36, "633 nm": 40, "650 nm": 45}, "permittivity_at_633_nm": {"ε1": -1.4, "ε2": 5.1}, "dip_in_reflectance": {"wavelength_nm": 570, "reflectance_percent": 35}, "interband_ε2": {"0.5 eV": 52, "0.75 eV": 39, "1 eV": 13, "1.25 eV": 10, "1.5 eV": 6.6, "2 eV": 5.1, "3 eV": 6.9, "5 eV": 4.3}, "plasmonic_quality_−ε1/ε2_at_633_nm": 0.28, "colour_CIELAB": {"L*": 67, "a*": 3, "b*": -3, "C*": 4}, "sunlight_absorbed_by_an_opaque_piece_percent": 40, "daylight_through_a_10_nm_film_percent": 51, "width_of_hyperbolic_range_eV": 0.0, "absorption_of_a_small_sphere_in_water_um2_per_um3": {"400 to 700 nm": 33, "700 to 1350 nm": 9.1}, "mean_interband_ε2_from_800_to_2500_nm": 23}, "ground_state": {"method": "r²SCAN", "program": "dft", "energy_above_hull_meV_per_atom": 36, "magnetic_order": "none"}, "notes_on_the_results": {"notes": ["The free electrons' plasma energy is 4.77 eV (5.0 across c and 4.3 along c). The plasmon is given for light polarised across c, where the crystal conducts best. That polarisation's ε₁ first rises through zero at 2.50 eV, but with an ε₂ of 7.4 that is too damped to count as a plasmon. The lowest zero that is sharp, or has little loss, is the plasmon at 10.83 eV.", "Up to 8 eV, the mean ε₂ of the transitions between bands has local peaks of 7.9 at 2.6 eV and 5.5 at 4.6 eV. For light polarised across c, the ε₂ of the transitions between bands is already over 1 at 0.3 eV, the lowest energy that is looked at, so no onset is given. A clear window, in which it stays under 1 just above the plasmon, is looked for only where the plasmon lies under 5 eV.", "At 633 nm, by axis, ε is −2.3 + 4.7i across c and 0.38 + 6.0i along c. Depending on the polarisation, it reflects 44% across c and 33% along c, a contrast of 12 points by the unrounded values.", "Between 0.5 and 5 eV, a small sphere of it in water absorbs with its most prominent peak at 1.86 eV, where its cross-section for each volume is 43 μm² per μm³ and ε is −4.0 + 4.1i for the polarisation that absorbs most. By 5 eV that cross-section has risen further, to 75. The sphere's plasmon needs ε₁ near −3.5 and a small ε₂.", "From 4.82 eV to 5.59 eV, ε₁ is negative for one polarisation and positive for another, and that is the widest of several such stretches. But to count as hyperbolic it has to be larger in size than ε₂ in both, and no such range is 0.05 eV wide. Within that stretch it comes nearest at 5.36 eV, where ε is 0.63 + 4.2i across c and −0.68 + 4.3i along c."]}, "run_times": {"this_property": ["r²SCAN single point with independent-particle optics (4 atoms, 512 k-points, 72 bands, k·p interpolation between the k-points): 41 s on 4 vCPUs (AMD EPYC)."]}}